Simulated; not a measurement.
{"formula": "Fe", "space_group": "Im-3m", "property": "relaxed structure and ground state", "method": {"name": "LAK", "program": "VASP 6.6.1", "in_general": "The crystal is relaxed with density functional theory in VASP, a plane-wave PAW code, using LAK, a meta-GGA functional, with spin. DFT starts from a learned potential's guess (PET-MAD or PET-OMat) where that lies near the starting structure, and from the starting structure too where the guess goes far. A few collinear magnetic orders are tried wherever a moment survives, and the relaxation keeps the starting symmetry unless such an order lowers it. All this is at 0 K, for perfectly ordered crystals, without zero-point energy, spin–orbit coupling, a Hubbard U or long-range dispersion forces. VASP gives the energies, forces and stresses, and our own optimiser moves the atoms and the cell, with the stress corrected for the finite cutoff."}, "values": {"volume_Å3_per_atom": 12.65, "density_g_per_cm3": 7.33, "formation_energy_eV_per_atom": 0.0, "band_gap_eV": 0.0, "magnetic_order": "ferromagnetic", "net_spin_moment_μB_per_formula_unit": 2.76, "largest_atomic_spin_moment_μB": 3.01}, "structure": {"cell": {"a": 2.935}, "sites": [["Fe", "2a", 0, 0, 0]], "relaxed_in": "LAK", "starting_structure": "a measured one from the Crystallography Open Database", "before_relaxation": {"space_group": "Im-3m", "cell": {"a": 2.865}, "sites": [["Fe", "2a", 0, 0, 0]]}}, "measured": ["Measured at 298 K: a = 2.865 Å (Zhang and Guyot, Physics and Chemistry of Minerals, 1999; COD 9006587). The relaxed volume is 7.5% larger."], "notes_on_the_results": {"notes": ["Relaxed Fe: space group Im-3m, 1 atom in the primitive cell, 12.65 Å³ per atom, 7.33 g/cm³", "Neighbours: Fe has 14 Fe (8 at 2.54 and 6 at 2.94 Å).", "Formation energy: 0.000 eV per atom, from ferromagnetic bcc Fe (space group Im-3m).", "Magnetism: ferromagnetic, with a net moment of 2.76 μB per formula unit (μ₀M = 2.546 T). The moments within atomic spheres, whose radii are about 0.4 of each atom's shortest bond and so grow with it, are Fe 3.01 μB.", "This is the lowest state found from seven collinear starts. On the structure relaxed from parallel spins, rougher runs with fewer k-points give the states these energies in meV per Fe, by the share of Fe–Fe pairs that are opposed: parallel, 0; 1/4 at 2.54 Å and 1/3 at 2.93 Å, +264; half at 2.54 Å and 1/3 at 2.93 Å, +411; half at 2.54 Å and 2/3 at 2.93 Å, +519; all at 2.54 Å and none at 2.93 Å, +818. With each relaxed and with the full k-points, the best other state of short period lies 469 meV per Fe higher. An order that turns over less often, as with two layers up and two down, or unevenly, as with one spin in four, lies closer to parallel spins, at +232 meV per Fe with the full k-points, but isn't counted as the best other state. The list leaves out further states, from +538 up.", "Band gap (LAK): none, so it is a metal. The density of states at the Fermi level, averaged over about 0.1 eV, is 0.73 per eV per atom. Its spin polarisation is 69%, in favour of the minority spin."]}, "run_times": {"this_calculation": ["VASP, LAK single point, 10 runs (light settings): from 17 s (1 atom, 8×8×8 k-mesh, spin-polarised) to 3.8 min (4 atoms, 1,024 k-points, spin-polarised) on 4 vCPUs (AMD EPYC), summing to 12 min.", "The learned potential PET-OMat, finite-difference Hessian to precondition DFT's relaxation, 7 runs: from 9 s (1 atom) to 12 s (4 atoms) on 4 vCPUs (AMD EPYC), summing to 74 s.", "VASP, LAK relaxation, 2 runs (1 atom, spin-polarised): 2.3 min (16×16×16 k-mesh, 4 steps) and 2.6 min (21×21×21 k-mesh, 3 steps) on 4 vCPUs (AMD EPYC).", "VASP, LAK relaxation, 5 runs (spin-polarised): from 3.7 min (2 atoms, 2,048 k-points, 3 steps) to 38 min (4 atoms, 2,420 k-points, 6 steps) on 16 vCPUs, summing to 64 min.", "VASP, LAK single point with band energies (1 atom, 21×21×21 k-mesh, bands at 298 k-points, spin-polarised): 1.8 min on 4 vCPUs (AMD EPYC).", "Together these used 18 vCPU-hours."]}}